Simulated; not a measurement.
{"formula": "Sr4MnTiO8", "space_group": "Cmmm", "property": "band gap and magnetic moments under pressure", "method": {"name": "r²SCAN+U (U = 1.7 eV on Mn and 1.4 eV on Ti), from cells of slightly less and more volume with the shape and atoms relaxed, at 0 K", "program": "dft", "known_error": "In our tests of r²SCAN on nine mostly stiff crystals without moments, the gap's dE/d ln V was on average 1.0 eV from the measured one and its dE/dP 7 meV per GPa, though a soft crystal's error per GPa can be many times that, and those tests say nothing of a magnet's slopes."}, "notes": ["The remaining notes are on the crystal's structure and ground state.", "In our tests on oxides, the gap in r²SCAN with a U missed measured ones by 0.5 eV on average, and was about as often too wide as too narrow.", "r²SCAN+U can choose the wrong magnetic order, or give one to a crystal that really has none."], "values": {"gap_slope_with_pressure_meV_per_GPa": 46.5, "gap_slope_with_log_volume_eV": -6.45, "least_direct_gap_slope_with_log_volume_eV": -6.46, "log_moment_slope_with_log_volume": 0.39, "hydrostatic_bulk_modulus_GPa": 139}, "structure": {"cell": {"a": 5.424, "b": 12.557, "c": 5.423}, "sites": [["Sr", "4i", 0, 0.3544, 0], ["Sr", "4j", 0, 0.1445, 0.5], ["Mn", "2a", 0, 0, 0], ["Ti", "2c", 0.5, 0, 0.5], ["O", "4i", 0, 0.1553, 0], ["O", "4j", 0, 0.342, 0.5], ["O", "8o", 0.2466, 0, 0.2461]], "relaxed_in": "r²SCAN+U (U = 1.7 eV on Mn and 1.4 eV on Ti)", "starting_structure": "a calculated one, made by putting other elements into a structure from the Materials Project or the Crystallography Open Database and relaxing it with the learned potential PET-OMat"}, "ground_state": {"method": "r²SCAN+U", "program": "dft", "energy_above_hull_meV_per_atom": 0, "band_gap_eV": 2.13, "magnetic_order": "antiferromagnetic"}, "notes_on_the_results": {"notes": ["With 2% less and more volume (steps of 0.02 in ln V), and the shape and atoms relaxed, in the same magnetic order, the pressure changes by +2.91 and −2.64 GPa, which is a bulk modulus of 139 GPa. Each 1% of volume changes a by 0.32%, b by 0.35% and c by 0.33%.", "The r²SCAN+U gap changes by +130 meV when squeezed and by −128 meV when stretched, so dE/d ln V is −6.45 eV and dE/dP is 46.5 meV per GPa.", "The gap stays direct, so the least direct gap has nearly the same slope.", "The integral of the spin density's size, which is 0.24 μB per atom, changes by −0.77% when squeezed and by +0.80% when stretched, so d ln m/d ln V is 0.39."]}, "run_times": {"this_property": ["r²SCAN+U relaxation in a fixed cell, 7 runs (28 atoms, 120 k-points, spin-polarised): from 47 s (2 steps) to 74 s (4 steps) on 16 vCPUs (AMD EPYC), summing to 7.1 min.", "r²SCAN+U single point with band energies, 3 runs (28 atoms, 120 k-points, bands at 49 k-points, spin-polarised): 38 to 42 s each on 16 vCPUs (AMD EPYC), summing to 2.0 min.", "Together these used 2.4 vCPU-hours."]}}